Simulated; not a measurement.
{"defect": "a dangling bond on N, backed by two Si", "passivant": "H", "place": "0.6 Å into the amorphous Si₃N₄ from interface 2, Si(001) under Si₃N₄", "stack": "Si₃N₄ on Si(001)", "series": ["one dangling bond's passivants (at H136, a dangling bond on N, backed by two Si) in a stack of Si₃N₄ on Si(001), by the passivant", "H on the dangling bonds in a stack of Si₃N₄ on Si(001)"], "model": "The clean cell has 253 atoms and is 11.5 × 11.5 Å in the plane. It repeats 19 Å of Si and 10 Å of amorphous Si₃N₄, with no vacuum. In the plane the Si has r²SCAN's lattice constant (a = 5.444 Å). The film is one small network of about 2.9 g/cm³, which stands in for the glass. 12% of its atoms are H, which its band edges and permittivity leave out. The channel's atoms with one, two and three bonds to N number 1, 6 and 2 at interface 1, and 2, 5 and 3 at interface 2. The cell has one twofold N atom and one fourfold N atom. The cell is one of 48 networks that were annealed by switching bonds under a model of springs, with 18 H atoms on chosen sorts of site. The learned potential PET-MAD relaxed the lowest, and r²SCAN chose among eight for a low energy, a clean gap, a small field in the channel and a usual density. The cell was aged until 47 anneals and pushes with PET-MAD proposed nothing that r²SCAN put 0.01 eV lower. r²SCAN then relaxed its atoms and its period. A real interface has many local structures, and this is only one.", "method": "Plane-wave PAW DFT in our DFT code, with waves that fade out about a cutoff of 510 eV and end at 561, the one k-point (¼, ¼, ¼) and 0.01 eV of Gaussian smearing. The meta-GGA r²SCAN and the screened hybrid HSE06 each relaxed all the atoms, at a fixed lattice. The learned potential PET-MAD, which knows no charge, relaxed 11 starts of the bare defect and 14 with the passivant, and proposed their forms. Rough neutral single points, and then the relaxed states' orbitals, suggested which charges could be stable with the Fermi level between about -1.4 and 2.7 eV on HSE06's scale below. No charge past ±4 was tried, nor past ±2 in a cell that differs from the clean one only by an O atom or an added H. r²SCAN relaxed the likeliest forms, and any that were built by rule, with the charge +1, 0 or −1 when bare and 0 with the passivant. In each charge that the passivated one held, it also relaxed any new form among the lowest two that another learned potential found from those forms and 32 or more distortions. HSE06 relaxed the lowest of them, and further starts. Each charge's lowest state was then solved again with a free spin and a search for lower electronic states. A charge counts only if it stays at the defect, and its periodic images are removed by this study's own solution of Komsa and Pasquarello's model for layered dielectrics. The single points are only of the charges that HSE06 holds. So small a cell can't show a shallow level. A layer's band edges are calculated apart, in the same functional on a k-mesh, and lined up by the potential at its inner atoms. They are the bulk material's, and lack a thin layer's confinement, though a monolayer's are those of the lone sheet. A crystal's have r²SCAN's shift from spin–orbit coupling, which nothing else has, and a glass's lie in the tails of its bands. No energy has vibrations or temperature.", "known_errors": "Against 10 measured activation energies of H₂'s reaction with dangling bonds and of the H's loss, with zero-point terms, HSE06 was 0.35 eV off on average (16% of their size). That missed our marks, but beat predicting no change between like cases. The others' mean misses were: HISS 0.36 eV (17%), r²SCAN 0.39 eV (18%). At the Si and Ge of a channel, its barriers counted from H₂ in the gas were on average 0.33 eV too low (21%), and its energies to free an H atom 0.48 eV too high (18%). Some of the measured barriers count from H₂ dissolved in the oxide, which could move that first error by 0.1 eV (6%) either way. Those are all in Si, SiGe, SiC or SiO₂, and no other material's, passivant's or step's energy was checked. r²SCAN's anharmonic X–H stretches were on average 2.6% from 12 measured ones, some of them on free surfaces. That failed our check, as it did no better between like cases than predicting no change. Against 10 measured levels of dangling bonds at Si and SiC under SiO₂, HSE06 was 0.58 eV off on average (28% of the gap). That failed our check, as it did no better between like cases than predicting no change. On Si its +1/0 levels were on average 0.31 eV too low (28%), and its 0/−1 levels 0.13 eV too high (12%). On SiC those of a C adatom over a second-layer C, which may not be the measured centre, were 2.01 eV too high (62%). Against 46 measured levels of main-group defects in bulk crystals, placed in the middle of such stacks' channels, HSE06 gave a value for 43, and was 0.13 eV off on average (7% of the gap). That missed our marks, but beat predicting no change between like cases. Against 24 measured levels of transition metals placed likewise, HSE06 was 0.18 eV off on average (13% of the gap). That passed our check. Against 9 measured levels in insulators, which are less surely assigned, HSE06 gave a value for 7, and was 0.54 eV off on average (8% of the insulator's calculated gap), mostly too low. That missed our marks, but beat predicting no change between like cases. Against 36 measured valence offsets at insulators, HSE06 was 0.73 eV off on average (36% of their size), mostly too low. That missed our marks, but beat predicting no change between like cases. HSE06's isotropic hyperfine couplings were a median of 22% from 9 measured ones. That missed our marks, but beat predicting no change between like cases. This stack's HSE06 barrier for holes from Si into amorphous Si₃N₄, as a mean over its interfaces, is 0.43 eV (23%) under the median of 5 laboratories' measurements. This stack's HSE06 barrier for electrons from the valence edge of Si into amorphous Si₃N₄, as a mean over its interfaces, is 0.20 eV (6%) under one laboratory's measurement. At the nitride's K centre (a dangling bond on Si with three N behind it), HSE06 had the neutral's spin on that Si, as measured, at 6 of 6 sites, and the measured negative U at 2 of 6 sites (with no value at 1). The mean of its two levels was 1.22 eV too low (27% of the gap). This is no independent check. A 4×4 k-mesh moved r²SCAN's formation energies of seven defects by up to 0.03 eV (about 1%) in a stack on Si that is 12 Å wide, and a Si vacancy's by 0.18 eV (about 5%) in one of 11 Å. The search for forms had one round unless the method says two, and it can miss a lower one, above all in a glass. After one round, a harder search put some charge over 0.1 eV lower in r²SCAN in 18 of 70 random defects, by 0.55 eV on average (19% of those formation energies) and up to 1.3. After two, a third round did so in 8 of 50 others, by 0.47 eV on average (23% of those formation energies) and up to 1.0. A state with fewer than two unpaired electrons had our DFT code's light search for lower electronic states, and its standard one lowered none of 180 such states. In 139 defects, VASP's r²SCAN levels on the same structures differed by 0.02 eV on average (0.8% of the first layer's HSE06 gap). In 73 cases drawn at random, a wider search from another seed found a passivated form over 0.1 eV lower in r²SCAN for 21, by up to 3.44 eV (74% of its binding energy). In 69 cases, VASP's r²SCAN binding energy on the same structures differed by 0.03 eV on average (0.5%).", "notes": ["The passivated site is the clean stack's own, which was built round this H.", "In each charge the search preferred forms in which the passivant stays as a cap on that atom. One with other bonds can be lower.", "The lone interstitial: In HSE06's charge +1 it brings the new bonds N139–Si178 and N215–H254. In HSE06's charge −1 it brings the new bond Si176–H254.", "Bare: The defect may have further levels in its own layer's wider gap, since a charge whose orbital lies in the bands of Si can't be kept on it here.", "Bare: A level within about 1 eV of an edge of amorphous Si₃N₄ may be that of a carrier which the glass traps by itself, beside the defect.", "Bare: At a level outside the gap of Si, one of the two charges would in time give its carrier to those bands. It stays at the defect here, since this thin cell's gap is wider or its own atoms hold it.", "With the passivant: No other charge was run, as no form had an orbital at the defect that could take one in that range. This cell can't show a shallow level.", "With the passivant: The defect may have further levels in its own layer's wider gap, since a charge whose orbital lies in the bands of Si can't be kept on it here."], "conventions": "Edges, levels and orbitals count from each functional's own valence edge of Si, where that layer comes nearest to the bare defect, though a lone interstitial inside that layer counts from the edge at its own place. A built-in field makes that edge vary with depth, which moves any energy that changes the charge. A binding energy is what it takes to remove the passivant, and a reaction energy is negative where passivation gives energy off. An energy at an edge or at mid-gap has the Fermi level there in Si, and each defect in its lowest held charge. Atoms keep their numbers in the clean stack, added ones follow those, and z runs across the layers. Each near atom is at its periodic image nearest the defect, so a bond may cross the cell's edge. An IAO charge is an atom's charge in our DFT code's intrinsic atomic orbitals.", "band_edges_eV": {"HSE06": {"Si": {"valence": 0.0, "conduction": 1.13}, "amorphous Si₃N₄": {"valence": -1.45, "conduction": 3.0}}, "HISS": {"Si": {"valence": 0.0, "conduction": 1.41}, "amorphous Si₃N₄": {"valence": -1.73, "conduction": 3.54}}, "TASK": {"Si": {"valence": 0.0, "conduction": 1.0}, "amorphous Si₃N₄": {"valence": -1.36, "conduction": 3.15}}, "r²SCAN": {"Si": {"valence": 0.0, "conduction": 0.76}, "amorphous Si₃N₄": {"valence": -1.1, "conduction": 2.45}}, "G₀W₀ from HSE06, in the bulk crystal, on HSE06's scale, with no like correction to the defect's levels": {"known_error": "G₀W₀'s edges aren't shown to be better than the hybrids'. It has no vertex terms or vibrations, its gap of Si is 1.41 eV, or 26% over the 1.12 measured at room temperature, and a start from r²SCAN made seven crystals' gaps 6 to 15% narrower.", "Si": {"valence": -0.55, "conduction": 0.86}}}, "binding_energy_eV": {"against a free H atom": {"at the valence edge": {"HSE06": 3.9, "HISS": 4.19, "r²SCAN": 3.6}, "at mid-gap": {"HSE06": 3.34, "HISS": 3.49, "r²SCAN": 3.22}, "at the conduction edge": {"HSE06": 2.77, "HISS": 2.78, "r²SCAN": 2.84}}, "against interstitial H, as found at one place 4.3 Å into the amorphous Si₃N₄": {"at the valence edge, where HSE06 gives that the charge +1": {"HSE06": 1.14, "r²SCAN": 1.12}, "at mid-gap, where HSE06 gives that the charge +1": {"HSE06": 1.14, "r²SCAN": 1.12}, "at the conduction edge, where HSE06 gives that the charge −1": {"HSE06": 0.98, "r²SCAN": 1.0}}}, "reaction_energy_at_mid-gap_eV": {"exchanging atoms with H₂ molecules": {"HSE06": -1.07, "HISS": -1.23, "r²SCAN": -0.89}}, "effect on the gap of Si": {"bare, it has the charge −1 across the gap, as a fixed charge or an ionised acceptor; with the passivant, it is neutral across the gap": ["HSE06", "HISS", "r²SCAN"]}, "lowest_held_charges_as_the_Fermi_level_rises_through_that_gap": {"bare": {"HSE06": ["−1"], "HISS": ["−1"], "TASK": ["−1"], "r²SCAN": ["−1"]}, "passivated": {"HSE06": ["0"], "HISS": ["0"], "r²SCAN": ["0"]}}, "charge_transition_levels_eV": {"bare": {"+1/−1": {"HSE06": -0.3, "HISS": -0.18, "TASK": -0.88, "r²SCAN": -0.64}}, "passivated": "No deep level was found."}, "agreement_of_the_functionals": {"spread_of_the_binding_energy_at_mid-gap": "0.27 eV, or 8% of HSE06's binding energy", "all_give_the_reaction_with_the_elements_one_sign": true, "all_give_one_effect_on_the_gap": true}, "bare_at_mid-gap_in_HSE06": [{"charge": "−1", "net_spin_moment_mu_B": 0, "atoms": [{"atom": "N135", "bonds_angstrom": {"Si189": 1.623, "Si195": 1.644}, "bond_angles_degrees": [117.8], "iao_charge": -1.18, "iao_charge_in_the_clean_stack": -1.05}], "largest_move_of_a_host_atom_angstrom": {"within 5 Å": 0.17, "beyond": 0.05}, "included_correction_for_periodic_images_eV": 0.09}], "passivated_in_HSE06": [{"charge": "0", "net_spin_moment_mu_B": 0, "atoms": [{"atom": "N135", "bonds_angstrom": {"H136": 1.015, "Si189": 1.684, "Si195": 1.697}, "bond_angles_degrees": [111.4, 114.9, 122.2], "iao_charge": -1.05, "iao_charge_in_the_clean_stack": -1.05}, {"atom": "H136", "bonds_angstrom": {"N135": 1.015}, "iao_charge": 0.3, "iao_charge_in_the_clean_stack": 0.3}], "distances_across_the_defect_angstrom": {"N135–H136": 1.01}, "largest_move_of_a_host_atom_angstrom": {"within 5 Å": 0.0, "beyond": 0.0}, "included_correction_for_periodic_images_eV": 0.0, "near_atoms_angstrom": {"N135": [-0.3, -0.37, -0.19], "H136": [0.3, 0.37, 0.19], "Si195": [0.5, -1.86, -0.2], "Si189": [-1.32, 0.12, -1.44], "N214": [0.75, 2.05, 0.18], "Si157": [-0.98, 2.41, 0.3], "N199": [-1.1, 1.89, -1.6], "Si194": [0.73, 2.28, -1.53], "N202": [1.03, -2.06, -1.87], "N125": [-0.66, -3.0, 0.3], "Si8": [2.18, 1.94, 1.23], "N241": [-2.89, -0.44, -1.32], "Si3": [-2.32, 1.3, 1.82], "N236": [-1.04, -0.66, -2.99], "Si14": [-1.64, -0.73, 2.78], "Si7": [2.39, -1.98, 1.25], "N252": [2.01, 1.46, -2.33], "Si17": [2.24, -0.14, 2.64], "Si6": [-1.89, -2.73, 1.48]}}], "hydrogen's_vibrations_in_r²SCAN": {"charge": "0", "stretches_with_only_that_bond's_atoms_moving_per_cm": [{"bond": "N135–H136", "length_angstrom": 1.016, "with_H": {"harmonic": 3323, "anharmonic_fundamental": 3080}, "with_D": {"harmonic": 2428, "anharmonic_fundamental": 2299}}], "harmonic_modes_of_its_H_with_all_other_atoms_held_per_cm": [590, 1180, 3220], "their_zero_point_energy_eV": {"H": 0.309, "D": 0.219}}, "run_times": ["r²SCAN relaxation in our DFT code, 40 runs (252 to 254 atoms): 48 to 609 s each on 16 vCPUs (AMD EPYC, AMD EPYC 9755, Intel Xeon).", "search of the defect's forms with the learned potential PET-MAD, 4 runs (252 to 254 atoms): 207 to 327 s each on 16 vCPUs (AMD EPYC, Intel Xeon).", "r²SCAN single point with a search for lower states in our DFT code, 7 runs (252 to 254 atoms): 81 to 457 s each on 16 vCPUs (AMD EPYC, Intel Xeon, Intel Xeon 6975P-C).", "r²SCAN rough single points on the proposed forms in our DFT code, 10 runs (252 to 254 atoms): 19 to 284 s each on 16 vCPUs (AMD EPYC, Intel Xeon).", "HSE06 relaxation in our DFT code, 11 runs (252 to 254 atoms): 264 to 2,139 s each on 16 vCPUs (AMD EPYC, Intel Xeon, Intel Xeon 6975P-C, Intel Xeon Platinum 8259CL).", "HSE06 single point with a search for lower states in our DFT code, 7 runs (252 to 254 atoms): 389 to 2,708 s each on 32 vCPUs (AMD EPYC, AMD EPYC 9755, Intel Xeon).", "HISS single point with a search for lower states in our DFT code, 4 runs (252 to 253 atoms): 376 to 1,361 s each on 32 vCPUs (AMD EPYC, AMD EPYC 9755).", "TASK single point with a search for lower states in our DFT code, 3 runs (252 to 253 atoms): 80 to 297 s each on 16 vCPUs (AMD EPYC, AMD EPYC 9755).", "relaxations with a learned potential, and not DFT, 7 runs (253 to 254 atoms): 4 to 14 s each on one shared H100.", "r²SCAN displacements of hydrogen in our DFT code (253 atoms): 556 s on 16 vCPUs (Intel Xeon 6975P-C)."]}